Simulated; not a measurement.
{"formula": "Pd6Zn5Al", "space_group": "Immm", "property": "plasma frequency and Fermi velocity", "method": {"name": "r²SCAN", "program": "The DFT code and BoltzTraP2 26.3.1", "known_error": "In our tests on 28 metals, its plasma frequencies missed the measured ones by 13% in the median and were mostly too high, most of all in the magnets Fe and FeSn, at 1.7 and 2.6 times the measured."}, "notes": ["BoltzTraP2 interpolated the bands from 4163 irreducible k-points. The sums over the Fermi surface are at 300 K, without spin–orbit coupling. The plasma frequency is Drude's, unscreened. All electrons are taken to have one mean free path λ, which isn't calculated. Correlations that make electrons heavier are left out."], "caution": "The crystal's structure or ground state is in some doubt; see the notes after the results.", "structure": {"cell": {"a": 4.062, "b": 6.772, "c": 12.176}, "sites": [["Pd", "4g", 0, 0.2586, 0], ["Pd", "8l", 0, 0.2458, 0.3347], ["Zn", "2b", 0, 0.5, 0.5], ["Zn", "4i", 0, 0, 0.1647], ["Zn", "4j", 0.5, 0, 0.3294], ["Al", "2c", 0.5, 0.5, 0]], "relaxed_in": "r²SCAN", "starting_structure": "a calculated one from the Alexandria database"}, "values": {"plasma_frequency_eV": 6.98, "rms_fermi_velocity_1e5_m_per_s": 10.5, "resistivity_times_mean_free_path_1e-16_ohm_m2": 11.3, "lowest_plasma_frequency_eV": 5.8, "highest_plasma_frequency_eV": 8.69, "resistivity_times_mean_free_path_along_best_axis_1e-16_ohm_m2": 7.62, "resistivity_times_mean_free_path_along_worst_axis_1e-16_ohm_m2": 15.7}, "ground_state": {"method": "r²SCAN", "program": "dft", "energy_above_hull_meV_per_atom": 4, "magnetic_order": "none"}, "notes_on_the_results": {"notes": ["The plasma frequency is 8.69 eV along b, 6.07 along a and 5.80 along c, with a root mean square of 6.98. On their own k-mesh, these sums have 0.23 states per eV and atom at the Fermi level.", "The resistivity times λ is 7.62 × 10⁻¹⁶ Ω m² along b, 14.3 along a and 15.7 along c, with a harmonic mean of 11.3.", "The remaining notes are on the crystal's structure and ground state.", "The crystal's relaxation moved far from the starting structure."]}, "run_times": {"this_property": ["r²SCAN single point with band energies, 13 runs (12 atoms, 300 k-points): from 12 s (bands at 93 k-points) to 35 s (bands at 1,041 k-points) on 16 vCPUs (AMD EPYC), summing to 5.3 min.", "BoltzTraP2, band interpolation and Boltzmann transport, 4 runs (12 atoms): from 14 s (6 bands, 93 irreducible k-points) to 20 s (7 bands, 1,513 irreducible k-points) on 4 vCPUs (AMD EPYC), summing to 68 s.", "BoltzTraP2, band interpolation and Boltzmann transport (12 atoms, 7 bands, 4,163 irreducible k-points): 1.8 min on 32 vCPUs (AMD EPYC).", "Together these used 2.4 vCPU-hours."]}}